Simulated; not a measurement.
{"subject": "Diffusion of Ge along the Σ5 (210)[001] symmetric tilt boundary of Mo (bcc)", "series": ["Solutes and the host's own atoms diffusing along the Σ5 (210)[001] symmetric tilt boundary of Mo (bcc), in which the moving element changes", "Diffusion of Ge along grain boundaries of Mo (bcc), in which the boundary changes", "Diffusion of Ge along the Σ5 (210)[001] symmetric tilt boundary of metals, in which the host changes"], "method": "Plane-wave PAW r²SCAN, at a cutoff of 450 eV, with no spin–orbit coupling, zero-point energy, tunnelling or entropy. The periodic cell has 146 sites and one defect, 7.0 Å from its images. Its size is fixed, as are the atoms at its second boundary, 13.1 Å away. The perfect crystal's cell has 128 sites, and meshes that are about as dense. A learned potential proposed the defect's forms and the hops between them, some of several atoms at once, within about 4.5 Å of the boundary. An optimiser of ours then relaxed on r²SCAN's forces the forms that might be lowest, and the forms and saddles of the lowest routes, aiming at 0.03 eV/Å, on 4 k-points and with a Gaussian smearing of 0.25 eV. Those runs had no spin. It passed by those of the host's hops that the potential, corrected by the case's DFT results, put about 0.3 eV or more under their route's top. For some lesser hop it found only a path that stays under the route's top, and no saddle. Hops in which atoms pass from site to site in a ring round the cell were left out. Each relaxed hop was traced from end to end, in steps that move no atom by more than about 1 Å, so a short one may have no points but its ends and its top. No frequencies were calculated. Each energy is a single point on 24 k-points, with a search for lower electronic states, extrapolated from a smearing of 0.15 eV. There the program solves a few k-points and interpolates to the rest, and the search's trials take a coarser mesh. The other methods are such single points on r²SCAN's deciding structures, on 24 k-points, scaled to their own volume of Mo: PBEsol (300 eV, lengths × 0.9932) and RPBE (300 eV, lengths × 1.008). Lengths, charges and moments are r²SCAN's. A route is a chain of hops that carries Ge on without end, at least partly along the named direction, and its migration barrier is its highest point over that defect's lowest form. A guest and its vacancy or extra atom travel together, within about half the cell's width, so routes on which they part are left out. Each activation energy counts from the lowest state in its own cell, so where the boundary binds the mover it can have a higher one than the crystal and still carry more. An activation energy adds the cost of forming that defect from the lowest state of Ge in the same cell, with the host's atoms taken from or given to the perfect crystal.", "known_errors": "In random cases without a gap, a second search, twice as hard and on another potential, changed the easiest direction's value by 0.03 eV on average (2% of the mean value), and by over 0.1 eV in 4 of 32, and the other direction's by 0.02 eV on average (1% of the mean value), and by over 0.1 eV in 3 of 32. In tests, mostly of metals' grain boundaries, a new search in a cell of about twice the area changed the easiest direction's value by 0.15 eV on average (8% of the mean value), and by over 0.1 eV in 7 of 12, and the other direction's by 0.13 eV on average (6% of the mean value), and by over 0.1 eV in 3 of 11. One ordered boundary or interface at 0 K isn't a real one, which is more disordered and has many routes.", "lab_check": "This sort missed its lab check, of activation energies in metals. Differences between guests in one metal were off by 0.41 eV, or 148% of their measured size. Differences between metals' self-diffusion were off by 0.50 eV, or 54% of their measured size. Most guests' measurements are of the triple product, which includes segregation, and were compared with the route's top over the guest in the perfect crystal. The median of three of our higher-energy boundaries stood for a polycrystal. Each was taken in its easiest direction, though a real polycrystal needs the harder ones too.", "clean_boundary": {"method": "r²SCAN", "crystal": "bcc", "sigma": 5, "disorientation_deg": 36.87, "energy_J_m2": 2.16, "excess_volume_A": 0.24, "work_of_separation_J_m2": 4.6, "roomiest_hole_radius_A": 2.07, "roomiest_hole_radius_in_the_bulk_A": 1.76, "repeat_in_coincidence_cells": 4, "found_by": "A search of 8,089 trials on interatomic potentials, ranked by the learned PET-MAD, varied the grains' slide, the boundary's number of atoms and its repeat, at the crystal's composition. r²SCAN relaxed the lowest candidates, and this is the lowest of those that ended soundly, or the simplest that ties with it. Another form lies within 3% of its energy."}, "doubts": ["Some of these results are doubtful; see the notes after them."], "in_the_perfect_crystal": [{"defect": "Ge on a site", "searched": {"PET-MAD": {"starts": 5, "forms": 1}, "r²SCAN": {"forms": 1}}, "forms": [{"form": "A", "Ge": {"neighbours_A": {"Mo": [2.75, 2.75, 2.75, 2.76, 2.76, 2.76, 2.76, 2.76, 3.12, 3.12, 3.12, 3.12, 3.12, 3.12]}, "next_atom_beyond_those_A": 4.46, "Voronoi_volume_A3": 15.9, "from_the_nearest_Mo_site_A": 0.0, "Bader_charge_e": -0.57}, "over_the_lowest_form_eV": {"r²SCAN": 0.0}}], "lowest_form_over_the_lowest_state_of_Ge_here_eV": {"r²SCAN": 0.0, "PBEsol": 0.0, "RPBE": 0.0}}, {"defect": "Ge in place of Mo, with one Mo vacancy", "searched": {"PET-MAD": {"starts": 25, "forms": 7, "paths": 15}, "r²SCAN": {"forms": 2, "paths": 2}}, "forms": [{"form": "A", "Ge": {"neighbours_A": {"Mo": [2.7, 2.7, 2.7, 2.81, 2.81, 2.81, 2.93, 2.99, 2.99, 2.99, 3.24, 3.25, 3.25]}, "next_atom_beyond_those_A": 4.28, "Voronoi_volume_A3": 17.7, "from_the_nearest_Mo_site_A": 0.2, "Bader_charge_e": -0.55}, "emptiest_Mo_site_before_it_was_emptied": {"neighbours_A": {"Mo": [2.73, 2.73, 2.73, 2.73, 2.73, 2.73, 2.73, 2.73, 3.15, 3.15, 3.15, 3.15, 3.15, 3.15]}, "next_atom_beyond_those_A": 4.46, "Voronoi_volume_A3": 15.6}, "nearest_atom_to_that_site_now_A": 2.52, "Ge_to_that_A": 2.52, "over_the_lowest_form_eV": {"r²SCAN": 0.0}}, {"form": "B", "Ge": {"neighbours_A": {"Mo": [2.73, 2.73, 2.73, 2.73, 2.77, 2.77, 2.77, 2.77, 3.11, 3.11, 3.11, 3.11, 3.16]}, "next_atom_beyond_those_A": 4.41, "Voronoi_volume_A3": 16.2, "from_the_nearest_Mo_site_A": 0.04, "Bader_charge_e": -0.63}, "emptiest_Mo_site_before_it_was_emptied": {"neighbours_A": {"Mo": [2.73, 2.73, 2.73, 2.73, 2.73, 2.73, 2.73, 2.73, 3.15, 3.15, 3.15, 3.15, 3.15, 3.15]}, "next_atom_beyond_those_A": 4.46, "Voronoi_volume_A3": 15.6}, "nearest_atom_to_that_site_now_A": 2.71, "Ge_to_that_A": 3.11, "over_the_lowest_form_eV": {"r²SCAN": 0.33}}], "lowest_form_over_the_lowest_state_of_Ge_here_eV": {"r²SCAN": 2.68, "PBEsol": 2.64, "RPBE": 2.41}, "main_hops": [{"hop": 1, "between_forms": ["A", "A"], "atoms_that_move_A": [["Ge", 2.32]], "Ge_at_the_top": {"neighbours_A": {"Mo": [2.63, 2.63, 2.63, 2.63, 2.64, 2.64]}, "next_atom_beyond_those_A": 3.41, "Voronoi_volume_A3": 19.2, "Bader_charge_e": -0.4}, "top_over_its_two_ends_eV": {"r²SCAN": [0.41, 0.41]}, "top_over_the_lowest_form_eV": {"r²SCAN": 0.41}}, {"hop": 2, "between_forms": ["A", "B"], "atoms_that_move_A": [["Mo", 2.69]], "Mo_at_the_top": {"neighbours_A": {"Mo": [2.65, 2.65, 2.66, 2.69, 2.69], "Ge": [2.67]}, "next_atom_beyond_those_A": 3.28, "Voronoi_volume_A3": 19.2, "Bader_charge_e": 0.17}, "top_over_its_two_ends_eV": {"r²SCAN": [1.52, 1.19]}, "top_over_the_lowest_form_eV": {"r²SCAN": 1.52}}], "lowest_route_in_any_direction": {"hops_in_a_repeat": 5, "repeat_A": 2.74, "highest_hop": 2, "migration_barrier_eV": {"r²SCAN": 1.52, "PBEsol": 1.4, "RPBE": 1.35}}}, {"defect": "Ge as an interstitial, or on a site beside an interstitial Mo atom", "not_calculated": "The learned potential put this defect's forms, and any routes that it found, over 1 eV above another's."}], "at_the_boundary": [{"defect": "Ge on a site", "searched": {"PET-MAD": {"starts": 43, "forms": 30}, "r²SCAN": {"forms": 5}}, "forms": [{"form": "A", "Ge": {"height_A": 0.51, "neighbours_A": {"Mo": [2.55, 2.56, 2.57, 2.58, 2.6, 2.72, 2.74, 2.76, 2.84, 2.98]}, "next_atom_beyond_those_A": 3.81, "Voronoi_volume_A3": 14.8, "from_the_nearest_Mo_site_A": 0.42, "Bader_charge_e": -0.69}, "over_the_lowest_form_eV": {"r²SCAN": 0.0}}, {"form": "B", "Ge": {"height_A": 0.5, "neighbours_A": {"Mo": [2.54, 2.57, 2.57, 2.58, 2.6, 2.71, 2.74, 2.77, 2.84, 2.98]}, "next_atom_beyond_those_A": 3.8, "Voronoi_volume_A3": 14.8, "from_the_nearest_Mo_site_A": 1.0, "Bader_charge_e": -0.69}, "host_atoms_well_off_their_sites": 1, "over_the_lowest_form_eV": {"r²SCAN": 0.04}}, {"form": "C", "Ge": {"height_A": 0.56, "neighbours_A": {"Mo": [2.52, 2.57, 2.57, 2.57, 2.58, 2.62, 2.67, 2.68, 2.8, 2.91]}, "next_atom_beyond_those_A": 3.91, "Voronoi_volume_A3": 13.9, "from_the_nearest_Mo_site_A": 0.76, "Bader_charge_e": -0.74}, "over_the_lowest_form_eV": {"r²SCAN": 0.05}}], "lowest_form_over_the_lowest_state_of_Ge_here_eV": {"r²SCAN": 0.0, "PBEsol": 0.0, "RPBE": 0.0}}, {"defect": "Ge in place of Mo, with one Mo vacancy", "searched": {"PET-MAD": {"starts": 329, "forms": 356, "paths": 569}, "r²SCAN": {"forms": 67, "paths": 16, "further_tops_looked_at": 26}}, "forms": [{"form": "A", "Ge": {"height_A": 1.08, "neighbours_A": {"Mo": [2.61, 2.63, 2.64, 2.64, 2.75, 2.79, 2.8, 2.87, 2.89, 3.04]}, "next_atom_beyond_those_A": 3.38, "Voronoi_volume_A3": 16.0, "from_the_nearest_Mo_site_A": 0.45, "Bader_charge_e": -0.74}, "emptiest_Mo_site_before_it_was_emptied": {"height_A": 0.29, "neighbours_A": {"Mo": [2.51, 2.57, 2.59, 2.64, 2.72, 2.76, 2.78, 2.94, 3.03]}, "next_atom_beyond_those_A": 3.26, "Voronoi_volume_A3": 15.8}, "nearest_atom_to_that_site_now_A": 1.52, "Ge_to_that_A": 3.31, "host_atoms_well_off_their_sites": 2, "over_the_lowest_form_eV": {"r²SCAN": 0.0}}, {"form": "B", "Ge": {"height_A": 1.08, "neighbours_A": {"Mo": [2.6, 2.63, 2.64, 2.65, 2.75, 2.79, 2.8, 2.87, 2.9, 3.04]}, "next_atom_beyond_those_A": 3.37, "Voronoi_volume_A3": 16.0, "from_the_nearest_Mo_site_A": 0.42, "Bader_charge_e": -0.74}, "emptiest_Mo_site_before_it_was_emptied": {"height_A": 0.29, "neighbours_A": {"Mo": [2.51, 2.57, 2.59, 2.64, 2.72, 2.76, 2.78, 2.94, 3.03]}, "next_atom_beyond_those_A": 3.26, "Voronoi_volume_A3": 15.8}, "nearest_atom_to_that_site_now_A": 1.55, "Ge_to_that_A": 3.35, "host_atoms_well_off_their_sites": 3, "over_the_lowest_form_eV": {"r²SCAN": 0.0}}, {"form": "C", "Ge": {"height_A": 1.07, "neighbours_A": {"Mo": [2.6, 2.62, 2.64, 2.64, 2.75, 2.78, 2.8, 2.87, 2.9, 3.04]}, "next_atom_beyond_those_A": 3.36, "Voronoi_volume_A3": 16.0, "from_the_nearest_Mo_site_A": 0.48, "Bader_charge_e": -0.74}, "emptiest_Mo_site_before_it_was_emptied": {"height_A": 0.29, "neighbours_A": {"Mo": [2.51, 2.57, 2.59, 2.64, 2.72, 2.76, 2.78, 2.94, 3.03]}, "next_atom_beyond_those_A": 3.26, "Voronoi_volume_A3": 15.8}, "nearest_atom_to_that_site_now_A": 1.38, "Ge_to_that_A": 5.53, "host_atoms_well_off_their_sites": 3, "over_the_lowest_form_eV": {"r²SCAN": 0.01}}, {"form": "D", "Ge": {"height_A": 1.07, "neighbours_A": {"Mo": [2.6, 2.62, 2.64, 2.65, 2.75, 2.79, 2.81, 2.87, 2.91, 3.04]}, "next_atom_beyond_those_A": 3.36, "Voronoi_volume_A3": 16.0, "from_the_nearest_Mo_site_A": 0.46, "Bader_charge_e": -0.74}, "emptiest_Mo_site_before_it_was_emptied": {"height_A": 0.29, "neighbours_A": {"Mo": [2.51, 2.57, 2.59, 2.64, 2.72, 2.76, 2.78, 2.94, 3.03]}, "next_atom_beyond_those_A": 3.26, "Voronoi_volume_A3": 15.8}, "nearest_atom_to_that_site_now_A": 1.48, "Ge_to_that_A": 5.59, "host_atoms_well_off_their_sites": 3, "over_the_lowest_form_eV": {"r²SCAN": 0.02}}, {"form": "E", "Ge": {"height_A": 0.37, "neighbours_A": {"Mo": [2.55, 2.56, 2.57, 2.58, 2.69, 2.69, 2.7, 2.71, 2.94]}, "next_atom_beyond_those_A": 3.8, "Voronoi_volume_A3": 16.0, "from_the_nearest_Mo_site_A": 1.1, "Bader_charge_e": -0.66}, "emptiest_Mo_site_before_it_was_emptied": {"height_A": 1.04, "neighbours_A": {"Mo": [2.57, 2.63, 2.65, 2.65, 2.69, 2.79, 2.83, 3.03, 3.06, 3.11, 3.13, 3.17, 3.32]}, "next_atom_beyond_those_A": 4.13, "Voronoi_volume_A3": 15.8}, "nearest_atom_to_that_site_now_A": 2.3, "Ge_to_that_A": 2.3, "host_atoms_well_off_their_sites": 2, "over_the_lowest_form_eV": {"r²SCAN": 0.79}}, {"form": "F", "Ge": {"height_A": 1.0, "neighbours_A": {"Mo": [2.56, 2.57, 2.64, 2.67, 2.69, 2.79, 2.8, 2.83, 2.94]}, "next_atom_beyond_those_A": 3.6, "Voronoi_volume_A3": 16.3, "from_the_nearest_Mo_site_A": 0.72, "Bader_charge_e": -0.71}, "emptiest_Mo_site_before_it_was_emptied": {"height_A": 1.05, "neighbours_A": {"Mo": [2.58, 2.65, 2.65, 2.66, 2.69, 2.72, 2.86, 2.94, 3.05, 3.11, 3.13, 3.18, 3.3]}, "next_atom_beyond_those_A": 4.13, "Voronoi_volume_A3": 15.7}, "nearest_atom_to_that_site_now_A": 1.91, "Ge_to_that_A": 2.52, "host_atoms_well_off_their_sites": 6, "over_the_lowest_form_eV": {"r²SCAN": 1.01}}, {"form": "G", "Ge": {"height_A": 0.5, "neighbours_A": {"Mo": [2.53, 2.54, 2.58, 2.58, 2.59, 2.71, 2.71, 2.85, 2.89]}, "next_atom_beyond_those_A": 3.75, "Voronoi_volume_A3": 15.5, "from_the_nearest_Mo_site_A": 1.06, "Bader_charge_e": -0.72}, "emptiest_Mo_site_before_it_was_emptied": {"height_A": 1.04, "neighbours_A": {"Mo": [2.57, 2.63, 2.65, 2.65, 2.69, 2.79, 2.83, 3.03, 3.06, 3.11, 3.13, 3.17, 3.32]}, "next_atom_beyond_those_A": 4.13, "Voronoi_volume_A3": 15.8}, "nearest_atom_to_that_site_now_A": 2.43, "Ge_to_that_A": 2.68, "host_atoms_well_off_their_sites": 3, "over_the_lowest_form_eV": {"r²SCAN": 1.18}}, {"form": "H", "Ge": {"height_A": 0.9, "neighbours_A": {"Mo": [2.58, 2.65, 2.66, 2.74, 2.76, 2.85, 2.87, 2.94, 3.03, 3.07, 3.25, 3.4]}, "next_atom_beyond_those_A": 3.92, "Voronoi_volume_A3": 17.0, "from_the_nearest_Mo_site_A": 0.27, "Bader_charge_e": -0.65}, "emptiest_Mo_site_before_it_was_emptied": {"height_A": 1.03, "neighbours_A": {"Mo": [2.55, 2.63, 2.65, 2.65, 2.7, 2.73, 2.8, 3.05, 3.08, 3.13, 3.19, 3.26, 3.33]}, "next_atom_beyond_those_A": 4.12, "Voronoi_volume_A3": 15.8}, "nearest_atom_to_that_site_now_A": 2.34, "Ge_to_that_A": 2.43, "over_the_lowest_form_eV": {"r²SCAN": 1.33}}, {"form": "I", "Ge": {"height_A": 0.03, "neighbours_A": {"Mo": [2.38, 2.38, 2.58, 2.58, 2.64, 2.66, 2.69, 2.7]}, "next_atom_beyond_those_A": 3.13, "Voronoi_volume_A3": 14.2, "from_the_nearest_Mo_site_A": 1.71, "Bader_charge_e": -0.9}, "emptiest_Mo_site_before_it_was_emptied": {"height_A": 1.05, "neighbours_A": {"Mo": [2.58, 2.65, 2.65, 2.66, 2.69, 2.72, 2.86, 2.94, 3.05, 3.11, 3.13, 3.18, 3.3]}, "next_atom_beyond_those_A": 4.13, "Voronoi_volume_A3": 15.7}, "nearest_atom_to_that_site_now_A": 2.18, "Ge_to_that_A": 3.29, "host_atoms_well_off_their_sites": 2, "over_the_lowest_form_eV": {"r²SCAN": 2.06}}], "main_hops": [{"hop": 1, "between_forms": ["H", "F"], "atoms_that_move_A": [["Ge", 2.28], ["Mo", 1.83], ["Mo", 1.8], ["Mo", 1.77], ["Mo", 1.62], ["Mo", 1.58], ["Mo", 1.03]], "Ge_at_the_top": {"height_A": 0.03, "neighbours_A": {"Mo": [2.53, 2.54, 2.56, 2.58, 2.58]}, "next_atom_beyond_those_A": 3.12, "Voronoi_volume_A3": 17.9, "Bader_charge_e": -0.63}, "top_over_its_two_ends_eV": {"r²SCAN": [0.45, 0.76]}, "top_over_the_lowest_form_eV": {"r²SCAN": 1.78}}, {"hop": 2, "between_forms": ["E", "G"], "atoms_that_move_A": [["Mo", 2.31]], "Mo_at_the_top": {"height_A": 0.08, "neighbours_A": {"Mo": [2.55, 2.59, 2.64, 2.71], "Ge": [2.56]}, "next_atom_beyond_those_A": 3.09, "Voronoi_volume_A3": 18.5, "Bader_charge_e": 0.08}, "top_over_its_two_ends_eV": {"r²SCAN": [1.05, 0.66]}, "top_over_the_lowest_form_eV": {"r²SCAN": 1.84}}, {"hop": 3, "between_forms": ["I", "B"], "atoms_that_move_A": [["Ge", 3.01], ["Mo", 1.01]], "Ge_at_the_top": {"height_A": 0.57, "neighbours_A": {"Mo": [2.35, 2.42, 2.45]}, "next_atom_beyond_those_A": 2.71, "Voronoi_volume_A3": 17.2, "Bader_charge_e": -0.57}, "top_over_its_two_ends_eV": {"r²SCAN": [0.98, 3.03]}, "top_over_the_lowest_form_eV": {"r²SCAN": 3.04}}], "lowest_route_along_[001]": {"highest_hop": 2, "migration_barrier_eV": {"r²SCAN": 1.84, "PBEsol": 1.82, "RPBE": 1.72}}, "lowest_route_along_[1-20]": {"highest_hop": 3}}, {"defect": "Ge as an interstitial, or on a site beside an interstitial Mo atom", "searched": {"PET-MAD": {"starts": 344, "forms": 168, "paths": 2738}, "r²SCAN": {"forms": 38, "paths": 16, "further_tops_looked_at": 62}}, "forms": [{"form": "A", "Ge": {"height_A": 0.56, "neighbours_A": {"Mo": [2.49, 2.52, 2.56, 2.57, 2.62, 2.63, 2.64, 2.65, 2.86, 2.99]}, "next_atom_beyond_those_A": 3.6, "Voronoi_volume_A3": 13.8, "from_the_nearest_Mo_site_A": 0.7, "Bader_charge_e": -0.73}, "Mo_atom_farthest_off_a_site": {"height_A": 0.06, "neighbours_A": {"Mo": [2.27, 2.55, 2.55, 2.75], "Ge": [2.49]}, "next_atom_beyond_those_A": 3.02, "Voronoi_volume_A3": 15.8, "from_the_nearest_Mo_site_A": 1.59}, "Ge_to_that_A": 2.49, "host_atoms_well_off_their_sites": 1, "over_the_lowest_form_eV": {"r²SCAN": 0.0}}, {"form": "B", "Ge": {"height_A": 0.56, "neighbours_A": {"Mo": [2.49, 2.52, 2.56, 2.57, 2.62, 2.63, 2.64, 2.64, 2.85, 3.0]}, "next_atom_beyond_those_A": 3.6, "Voronoi_volume_A3": 13.9, "from_the_nearest_Mo_site_A": 0.88, "Bader_charge_e": -0.73}, "Mo_atom_farthest_off_a_site": {"height_A": 0.06, "neighbours_A": {"Mo": [2.27, 2.55, 2.56, 2.75], "Ge": [2.49]}, "next_atom_beyond_those_A": 3.02, "Voronoi_volume_A3": 15.8, "from_the_nearest_Mo_site_A": 1.55}, "Ge_to_that_A": 2.49, "host_atoms_well_off_their_sites": 1, "over_the_lowest_form_eV": {"r²SCAN": 0.04}}, {"form": "C", "Ge": {"height_A": 0.0, "neighbours_A": {"Mo": [2.35, 2.35, 2.55, 2.55, 2.73, 2.74, 2.85, 2.85, 2.98, 2.98]}, "next_atom_beyond_those_A": 3.87, "Voronoi_volume_A3": 14.2, "from_the_nearest_Mo_site_A": 1.77, "Bader_charge_e": -0.73}, "over_the_lowest_form_eV": {"r²SCAN": 0.08}}, {"form": "D", "Ge": {"height_A": 0.0, "neighbours_A": {"Mo": [2.35, 2.35, 2.54, 2.55, 2.73, 2.74, 2.84, 2.86, 2.98, 2.98]}, "next_atom_beyond_those_A": 3.87, "Voronoi_volume_A3": 14.2, "from_the_nearest_Mo_site_A": 1.7, "Bader_charge_e": -0.72}, "over_the_lowest_form_eV": {"r²SCAN": 0.18}}, {"form": "E", "Ge": {"height_A": 1.25, "neighbours_A": {"Mo": [2.52, 2.6, 2.63, 2.65, 2.66, 2.78, 2.98, 3.0, 3.04, 3.09]}, "next_atom_beyond_those_A": 3.25, "Voronoi_volume_A3": 16.1, "from_the_nearest_Mo_site_A": 0.35, "Bader_charge_e": -0.59}, "Mo_atom_farthest_off_a_site": {"height_A": 0.02, "neighbours_A": {"Mo": [2.37, 2.39, 2.65, 2.72, 2.8, 2.8, 2.82, 2.89, 2.89, 3.06, 3.08]}, "next_atom_beyond_those_A": 3.85, "Voronoi_volume_A3": 15.0, "from_the_nearest_Mo_site_A": 1.74}, "Ge_to_that_A": 4.03, "host_atoms_well_off_their_sites": 4, "over_the_lowest_form_eV": {"r²SCAN": 1.78}}], "main_hops": [{"hop": 1, "between_forms": ["one that isn't listed", "one that isn't listed"], "atoms_that_move_A": [["Mo", 1.08], ["Mo", 0.86], ["Ge", 0.85], ["Mo", 0.83]], "Ge_at_the_top": {"height_A": 0.04, "neighbours_A": {"Mo": [2.35, 2.46, 2.5, 2.55, 2.62, 2.77, 2.84, 3.0]}, "next_atom_beyond_those_A": 3.23, "Voronoi_volume_A3": 15.4, "Bader_charge_e": -0.66}, "top_over_the_lowest_form_eV": {"r²SCAN": 0.73}}, {"hop": 2, "between_forms": ["C", "D"], "atoms_that_move_A": [["Ge", 3.15]], "Ge_at_the_top": {"height_A": 0.05, "neighbours_A": {"Mo": [2.34, 2.46, 2.47, 2.56, 2.63, 2.77, 2.84, 2.99]}, "next_atom_beyond_those_A": 3.29, "Voronoi_volume_A3": 15.4, "Bader_charge_e": -0.66}, "top_over_its_two_ends_eV": {"r²SCAN": [0.66, 0.57]}, "top_over_the_lowest_form_eV": {"r²SCAN": 0.75}}, {"hop": 3, "between_forms": ["one that isn't listed", "one that isn't listed"], "atoms_that_move_A": [["Ge", 2.43]], "Ge_at_the_top": {"height_A": 0.05, "neighbours_A": {"Mo": [2.35, 2.46, 2.48, 2.56, 2.63, 2.77, 2.84, 2.99]}, "next_atom_beyond_those_A": 3.28, "Voronoi_volume_A3": 15.4, "Bader_charge_e": -0.66}, "top_over_the_lowest_form_eV": {"r²SCAN": 0.76}}, {"hop": 4, "between_forms": ["E", "A"], "atoms_that_move_A": [["Mo", 2.59], ["Ge", 2.29], ["Mo", 2.21], ["Mo", 1.49], ["Mo", 1.0], ["Mo", 0.94]], "Ge_at_the_top": {"height_A": 0.58, "neighbours_A": {"Mo": [2.47, 2.5, 2.5, 2.51, 2.61, 2.65, 2.77, 2.77, 3.03]}, "next_atom_beyond_those_A": 3.66, "Voronoi_volume_A3": 14.8, "Bader_charge_e": -0.72}, "top_over_its_two_ends_eV": {"r²SCAN": [1.16, 2.94]}, "top_over_the_lowest_form_eV": {"r²SCAN": 2.94}}], "lowest_route_along_[001]": {"hops_in_a_repeat": 6, "repeat_A": {"[001]": 12.6, "[1-20]": 0.0}, "highest_hop": 3, "migration_barrier_eV": {"r²SCAN": 0.76, "PBEsol": 0.74, "RPBE": 0.66}}, "lowest_route_along_[1-20]": {"hops_in_a_repeat": 9, "repeat_A": {"[001]": 0.0, "[1-20]": 7.04}, "highest_hop": 4, "migration_barrier_eV": {"r²SCAN": 2.94, "PBEsol": 2.85, "RPBE": 2.66}}}], "result": {"in the perfect crystal": {"carried_in_r²SCAN_by": "Ge in place of Mo, with one Mo vacancy", "activation_energy_eV": {"r²SCAN": 4.2, "PBEsol": 4.04, "RPBE": 3.76}}, "along [001]": {"carried_in_r²SCAN_by": "Ge as an interstitial, or on a site beside an interstitial Mo atom", "activation_energy_eV": {"r²SCAN": 2.36, "PBEsol": 2.4, "RPBE": 2.21}}, "along [1-20]": {"carried_in_r²SCAN_by": "Ge in place of Mo, with one Mo vacancy", "activation_energy_eV": {"r²SCAN": 3.84, "PBEsol": 3.86, "RPBE": 3.52}}, "segregation_energy_eV_negative_if_bound": {"r²SCAN": -1.1, "PBEsol": -0.99, "RPBE": -1.01}, "easiest_top_over_the_lowest_state_in_the_perfect_crystal_eV": {"r²SCAN": 1.25, "PBEsol": 1.41, "RPBE": 1.2}, "easiest_direction_less_the_perfect_crystal_eV": {"r²SCAN": -1.85, "PBEsol": -1.64, "RPBE": -1.54}, "agreement": "The methods agree on the sign. In r²SCAN, PBEsol and RPBE the activation energy is lower along the boundary. They span 0.31 eV, or 17% of the largest.", "with_the_segregation_energy_counted": {"about": "That difference plus the segregation energy is the change in the activation energy of the flux of Ge, while it's dilute and in equilibrium with the perfect crystal. A strongly bound one soon fills its sites, and then gains less.", "easiest_direction_less_the_perfect_crystal_eV": {"r²SCAN": -2.95, "PBEsol": -2.63, "RPBE": -2.56}, "agreement": "The methods agree on the sign. In r²SCAN, PBEsol and RPBE that flux has a lower activation energy along the boundary. They span 0.39 eV, or 13% of the largest."}, "log10_rates": {"about": "The common logarithm of (kT/h) exp(−E/kT), per second, with that activation energy as E. The prefactor is assumed, and entropies and correlation are left out, so it may be off by a few powers of ten.", "at_100_C": {"easiest direction": {"r²SCAN": -19.0, "PBEsol": -19.5, "RPBE": -17.0, "spread": 2.5}, "perfect crystal": {"r²SCAN": -43.8, "PBEsol": -41.7, "RPBE": -37.9, "spread": 5.9}}, "at_400_C": {"easiest direction": {"r²SCAN": -4.5, "PBEsol": -4.8, "RPBE": -3.4, "spread": 1.4}, "perfect crystal": {"r²SCAN": -18.3, "PBEsol": -17.1, "RPBE": -15.0, "spread": 3.3}}}}, "structures": {"of": "Ge as an interstitial, or on a site beside an interstitial Mo atom, at the boundary, relaxed in r²SCAN", "cell_A": [[12.6031, 0.0, 0.0], [0.0, 7.0453, 0.0], [0.0, 0.0, 26.1918]], "boundary_at_z_A": 13.1, "symbols": "Mo Mo Mo Mo Mo Mo Mo Mo Mo Mo Mo Mo Mo Mo Mo Mo Mo Mo Mo Mo Mo Mo Mo Mo Mo Mo Mo Mo Mo Mo Mo Mo Mo Mo Mo Mo Mo Mo Mo Mo Mo Mo Mo Mo Mo Mo Mo Mo Mo Mo Mo Mo Mo Mo Mo Mo Mo Mo Mo Mo Mo Mo Mo Mo Mo Mo Mo Mo Mo Mo Mo Mo Mo Mo Mo Mo Mo Mo Mo Mo Mo Mo Mo Mo Mo Mo Mo Mo Mo Mo Mo Mo Mo Mo Mo Mo Mo Mo Mo Mo Mo Mo Mo Mo Mo Mo Mo Mo Mo Mo Mo Mo Mo Mo Mo Mo Mo Mo Mo Mo Mo Mo Mo Mo Mo Mo Mo Mo Mo Mo Mo Mo Mo Mo Mo Mo Mo Mo Mo Mo Mo Mo Mo Mo Mo Mo Ge", "lowest_form_A": [[9.45, 1.68, 0.0], [4.4, 1.76, 0.13], [6.96, 1.77, 0.29], [11.81, 4.15, 1.01], [2.4, 4.18, 1.03], [8.64, 4.18, 1.04], [5.54, 4.22, 1.05], [0.78, 6.44, 1.41], [10.29, 6.4, 1.43], [3.93, 6.38, 1.48], [7.13, 6.35, 1.51], [11.78, 6.35, 24.68], [2.38, 6.38, 24.72], [8.61, 6.4, 24.76], [5.52, 6.44, 24.79], [0.76, 4.22, 25.15], [10.26, 4.18, 25.15], [3.9, 4.18, 25.16], [7.09, 4.15, 25.18], [11.94, 1.77, 25.9], [1.9, 1.76, 26.06], [11.81, 1.42, 2.26], [2.43, 1.4, 2.35], [8.66, 1.39, 2.44], [5.54, 1.38, 2.47], [0.81, 3.52, 3.0], [10.24, 3.52, 3.03], [3.98, 3.53, 3.05], [7.1, 3.53, 3.08], [11.83, 5.67, 3.63], [2.38, 5.66, 3.66], [8.68, 5.65, 3.72], [5.53, 5.65, 3.73], [0.8, 0.69, 4.36], [10.25, 0.69, 4.4], [3.96, 0.69, 4.42], [7.1, 0.69, 4.46], [11.82, 2.83, 5.07], [2.38, 2.83, 5.09], [8.67, 2.83, 5.16], [5.54, 2.84, 5.18], [0.8, 4.92, 5.74], [10.24, 4.93, 5.8], [3.96, 4.94, 5.82], [7.1, 4.93, 5.86], [11.82, 7.04, 6.45], [2.38, -0.01, 6.47], [8.67, 7.04, 6.56], [5.54, -0.01, 6.57], [0.8, 2.12, 7.14], [10.22, 2.11, 7.2], [3.98, 2.11, 7.21], [7.1, 2.11, 7.28], [11.81, 4.22, 7.86], [2.39, 4.22, 7.87], [8.66, 4.21, 7.96], [5.54, 4.21, 7.97], [0.79, 6.31, 8.46], [10.23, 6.33, 8.63], [3.97, 6.33, 8.64], [7.1, 6.34, 8.7], [11.73, 1.41, 9.18], [2.47, 1.41, 9.18], [8.66, 1.37, 9.42], [5.53, 1.37, 9.43], [0.79, 3.55, 9.9], [10.26, 3.5, 10.03], [3.93, 3.51, 10.04], [7.1, 3.52, 10.08], [11.85, 5.62, 10.63], [2.34, 5.62, 10.64], [8.73, 5.62, 10.78], [5.48, 5.61, 10.79], [0.79, 0.8, 10.89], [10.26, 0.61, 11.65], [3.92, 0.6, 11.66], [7.09, 0.6, 11.68], [11.81, 2.69, 12.03], [2.37, 2.7, 12.03], [8.7, 2.87, 12.08], [5.49, 2.87, 12.09], [0.78, 7.09, 13.03], [10.9, 5.29, 13.1], [3.25, 5.29, 13.12], [8.38, 5.31, 13.32], [5.76, 5.31, 13.34], [0.78, 2.8, 14.25], [10.19, 2.89, 14.17], [3.98, 2.89, 14.18], [7.08, 2.86, 14.15], [11.68, 0.72, 14.8], [2.48, 0.72, 14.81], [8.64, 0.7, 14.6], [5.52, 0.7, 14.62], [0.78, 5.63, 15.36], [10.18, 5.66, 15.55], [3.98, 5.66, 15.57], [7.08, 5.68, 15.62], [11.79, 3.57, 16.19], [2.38, 3.57, 16.2], [8.63, 3.54, 16.2], [5.53, 3.54, 16.21], [0.78, 1.39, 16.88], [10.21, 1.42, 16.88], [3.95, 1.42, 16.89], [7.08, 1.42, 16.87], [11.81, 6.36, 17.57], [2.34, 6.36, 17.58], [8.65, 6.37, 17.59], [5.51, 6.37, 17.6], [0.78, 4.24, 18.24], [10.22, 4.24, 18.29], [3.93, 4.24, 18.3], [7.08, 4.23, 18.33], [11.8, 2.13, 18.96], [2.36, 2.13, 18.97], [8.64, 2.12, 18.98], [5.5, 2.12, 18.99], [0.78, 0.01, 19.66], [10.22, 7.06, 19.68], [3.93, 0.01, 19.7], [7.07, 7.06, 19.71], [11.8, 4.95, 20.37], [2.35, 4.95, 20.38], [8.65, 4.95, 20.4], [5.5, 4.94, 20.41], [0.77, 2.85, 21.03], [10.22, 2.84, 21.05], [3.92, 2.84, 21.08], [7.07, 2.84, 21.11], [11.8, 0.7, 21.75], [2.36, 0.7, 21.77], [8.64, 0.7, 21.79], [5.5, 0.7, 21.81], [0.77, 5.66, 22.47], [10.22, 5.66, 22.49], [3.92, 5.67, 22.51], [7.07, 5.67, 22.55], [11.82, 3.53, 23.12], [2.33, 3.54, 23.14], [8.66, 3.53, 23.17], [5.49, 3.53, 23.18], [0.77, 1.39, 23.72], [10.24, 1.4, 23.75], [3.87, 1.41, 23.83], [7.08, 1.42, 23.93], [0.78, 4.64, 12.54]], "top_of_the_easiest_route_A": [[9.45, 1.68, 0.0], [4.4, 1.76, 0.13], [6.96, 1.77, 0.29], [11.81, 4.15, 1.01], [2.4, 4.18, 1.03], [8.64, 4.18, 1.04], [5.54, 4.22, 1.05], [0.78, 6.44, 1.41], [10.29, 6.4, 1.43], [3.93, 6.38, 1.48], [7.13, 6.35, 1.51], [11.78, 6.35, 24.68], [2.38, 6.38, 24.72], [8.61, 6.4, 24.76], [5.52, 6.44, 24.79], [0.76, 4.22, 25.15], [10.26, 4.18, 25.15], [3.9, 4.18, 25.16], [7.09, 4.15, 25.18], [11.94, 1.77, 25.9], [1.9, 1.76, 26.06], [11.83, 1.44, 2.27], [2.44, 1.42, 2.36], [8.68, 1.41, 2.44], [5.54, 1.4, 2.47], [0.83, 3.55, 3.02], [10.26, 3.55, 3.03], [3.99, 3.56, 3.06], [7.11, 3.55, 3.07], [11.86, 5.69, 3.65], [2.39, 5.7, 3.68], [8.71, 5.68, 3.7], [5.54, 5.68, 3.71], [0.82, 0.73, 4.39], [10.3, 0.72, 4.4], [3.96, 0.73, 4.42], [7.13, 0.73, 4.43], [11.86, 2.87, 5.1], [2.4, 2.88, 5.12], [8.72, 2.87, 5.14], [5.55, 2.88, 5.15], [0.83, 4.98, 5.8], [10.3, 4.98, 5.8], [3.98, 4.99, 5.8], [7.14, 4.99, 5.82], [11.88, 7.1, 6.5], [2.4, 0.05, 6.51], [8.72, 7.09, 6.52], [5.55, 0.05, 6.51], [0.83, 2.16, 7.22], [10.3, 2.16, 7.22], [3.98, 2.18, 7.2], [7.16, 2.17, 7.21], [11.88, 4.27, 7.9], [2.41, 4.3, 7.93], [8.73, 4.27, 7.89], [5.57, 4.31, 7.92], [0.86, 6.4, 8.63], [10.31, 6.41, 8.61], [3.99, 6.41, 8.59], [7.14, 6.41, 8.63], [11.88, 1.45, 9.34], [2.4, 1.46, 9.28], [8.74, 1.46, 9.33], [5.62, 1.49, 9.23], [0.83, 3.59, 10.02], [10.29, 3.59, 9.99], [7.17, 3.61, 9.99], [11.87, 5.71, 10.63], [2.44, 5.68, 10.85], [8.73, 5.73, 10.6], [5.62, 5.72, 10.76], [0.86, 0.7, 11.54], [10.32, 0.77, 11.58], [4.1, 0.93, 11.15], [7.18, 0.71, 11.53], [11.81, 2.92, 12.04], [2.37, 2.86, 11.97], [8.72, 2.89, 12.04], [5.66, 2.84, 11.96], [-0.03, 5.42, 13.12], [10.14, 5.34, 12.77], [2.33, 4.81, 13.63], [7.62, 5.32, 13.0], [5.2, 4.81, 13.46], [0.72, 2.77, 14.16], [10.22, 2.93, 14.12], [3.88, 2.6, 14.12], [7.07, 2.77, 14.14], [11.7, 0.61, 14.49], [2.1, 0.65, 14.87], [8.67, 0.59, 14.5], [5.59, 0.61, 14.71], [0.7, 5.57, 15.63], [10.17, 5.59, 15.38], [3.87, 5.58, 15.61], [7.01, 5.57, 15.52], [11.75, 3.47, 16.18], [2.31, 3.43, 16.26], [8.6, 3.47, 16.16], [5.44, 3.44, 16.19], [0.69, 1.35, 16.9], [10.16, 1.34, 16.79], [3.89, 1.34, 16.9], [7.04, 1.33, 16.84], [11.73, 6.31, 17.56], [2.31, 6.29, 17.62], [8.61, 6.31, 17.54], [5.47, 6.29, 17.59], [0.73, 4.17, 18.3], [10.17, 4.18, 18.25], [3.9, 4.17, 18.31], [7.04, 4.17, 18.28], [11.75, 2.08, 18.96], [2.32, 2.06, 19.0], [8.61, 2.07, 18.95], [5.48, 2.06, 18.99], [0.73, -0.04, 19.68], [10.17, 7.01, 19.64], [3.9, -0.04, 19.7], [7.04, 7.01, 19.68], [11.76, 4.91, 20.37], [2.32, 4.9, 20.4], [8.62, 4.9, 20.37], [5.48, 4.9, 20.4], [0.74, 2.8, 21.04], [10.19, 2.81, 21.04], [3.9, 2.8, 21.09], [7.05, 2.8, 21.09], [11.77, 0.67, 21.76], [2.34, 0.66, 21.78], [8.62, 0.67, 21.78], [5.48, 0.67, 21.81], [0.75, 5.63, 22.48], [10.2, 5.64, 22.47], [3.91, 5.64, 22.52], [7.06, 5.65, 22.53], [11.8, 3.51, 23.12], [2.32, 3.51, 23.15], [8.65, 3.51, 23.16], [5.48, 3.5, 23.18], [0.76, 1.37, 23.73], [10.22, 1.38, 23.75], [3.86, 1.39, 23.84], [7.07, 1.41, 23.92], [4.01, 3.67, 9.98], [3.65, -0.22, 13.14]]}, "notes_on_the_results": {"doubts": ["For Ge in place of Mo, with one Mo vacancy, at the boundary: at its highest point along [1-20] the two sides have sheared by 0.4 Å, which one defect couldn't do to a wide boundary, so that barrier may depend on the cell's width.", "For Ge as an interstitial, or on a site beside an interstitial Mo atom, at the boundary: in this narrow cell it can travel through its periodic image, by a closed row of displaced atoms or by leaving a part of itself behind, which is no lone defect's route. Such forms, and the hops whose proposed paths do so, were set aside. ", "For Ge as an interstitial, or on a site beside an interstitial Mo atom, at the boundary: its highest hop along [1-20] moves 6 atoms at once, by 10.5 Å in all, in a cell only 7.0 Å wide, so its barrier may depend on that width."]}, "run_times": ["search for forms and paths on the learned potential PET-MAD, 45 runs (127 to 147 atoms): 2 to 3,217 s each on 8 vCPUs (AMD EPYC, Intel Xeon).", "search for forms and paths on the learned potential PET-MAD, 3 runs (145 to 147 atoms): 2,172 to 7,410 s each on 16 vCPUs (AMD EPYC, Intel Xeon).", "force constants on the learned potential PET-MAD, from which DFT's optimiser starts, 41 runs (145 to 147 atoms): 32 to 318 s each on 8 vCPUs (AMD EPYC, AMD EPYC 9755, Intel Xeon).", "r²SCAN relaxations of forms, paths and saddles in the DFT code, 53 runs (145 to 147 atoms): 14 to 258 s each on one H100.", "r²SCAN single point, with a search for lower electronic states, in the DFT code, 29 runs (127 to 147 atoms): 33 to 53 s each on one H100.", "PBEsol stresses of the perfect crystal, for its lattice, in the DFT code (1 atoms): 5 s on 16 vCPUs (AMD EPYC).", "PBEsol single point, with a search for lower electronic states, in the DFT code, 14 runs (127 to 147 atoms): 21 to 28 s each on one H100.", "RPBE stresses of the perfect crystal, for its lattice, in the DFT code (1 atoms): 4 s on 16 vCPUs (AMD EPYC).", "RPBE single point, with a search for lower electronic states, in the DFT code, 14 runs (127 to 147 atoms): 16 to 24 s each on one H100.", "r²SCAN single point, with a search for lower electronic states, in the DFT code (146 atoms): 46 s on one H200.", "PBEsol single point, with a search for lower electronic states, in the DFT code (146 atoms): 21 s on one H200.", "RPBE single point, with a search for lower electronic states, in the DFT code (146 atoms): 22 s on one H200.", "r²SCAN relaxations of forms, paths and saddles in the DFT code, 5 runs (127 to 128 atoms): 414 to 1,269 s each on 8 vCPUs (AMD EPYC 9755).", "r²SCAN single point, with a search for lower electronic states, in the DFT code (128 atoms): 265 s on 16 vCPUs (AMD EPYC).", "PBEsol single point, with a search for lower electronic states, in the DFT code (128 atoms): 143 s on 16 vCPUs (AMD EPYC).", "RPBE single point, with a search for lower electronic states, in the DFT code (128 atoms): 108 s on 16 vCPUs (AMD EPYC)."]}